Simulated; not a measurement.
{"fragment": "SiCl", "formula": "SiCl", "face": "Rh(111)", "about": "Part of a network of reactions for the thermal atomic layer deposition of Rh on itself. The slab was cut from the crystal at rev-vdW-DF2's lattice (a = 3.811 Å), and is 6.6 Å thick, with its lowest 50% of atoms held. In rev-vdW-DF2's tests of this slab with Cl, CO and an adatom, a finer k-mesh than the energies' moved an energy of adsorption by up to 0.01 eV (0.6%), a wider cell (where the site was the same) by 0.04 eV (2.1%), and more held layers by 0.06 eV (3.0%), where the percentages are of those energies' mean size. The clean slab has no moment in rev-vdW-DF2, but r²SCAN+rVV10 has a magnetic state that is 3 meV an atom lower, which isn't used.", "method": "Plane-wave PAW DFT. rev-vdW-DF2 made the structures and vibrations, from starts that learned potentials proposed, and r²SCAN+rVV10, optB88-vdW and RPBE are single points on those structures. optB88-vdW is close kin to rev-vdW-DF2, so their agreement shows little, and RPBE has no dispersion, so it binds large fragments too weakly. A star marks what is adsorbed. Each fragment is alone in its cell on a clean face, where a film that grows is crowded and rough. Energies are electronic, with no zero-point energy unless they say so. The slab is Rh64, with its lowest 32 atoms held, in a cell of 1.01 nm² by 22.5 Å, with a dipole correction. Its k-mesh is 2×2 shifted for structures and 3×3 shifted for energies, which are extrapolated from a Gaussian smearing of 0.2 eV. Each energy had a search for lower electronic states. rev-vdW-DF2's also tested for a magnet, and the other methods have spin only where it found one. Free molecules and solids were relaxed in rev-vdW-DF2 too, in cells and meshes of their own, and each method has one cutoff for them and the slab. Atoms count as bonded within 1.22 times the sum of their covalent radii plus 0.1 Å, and hollows of different stacking aren't told apart. Wavenumbers are with the slab held still, so by the reduced mass the stretch of a bond to one of its atoms is too low, by up to about half where that atom is much the lighter.", "search": "The learned potential PET-MAD relaxed 40 starts, which were made by docking it at random sites. It then tried 16 changes to the lowest. Another learned potential relaxed 48 more starts. DFT relaxed 2 of the proposed structures.", "known_errors": ["Against 9 binding energies of H, O and small molecules on Ru, Rh and Ir, derived from measurements, the mean absolute error was 0.33 eV (29% of the mean size) in rev-vdW-DF2, 0.49 (43%) in r²SCAN+rVV10, 0.33 (29%) in optB88-vdW and 0.29 (25%) in RPBE. In rev-vdW-DF2, all of them were too strong. RPBE's error is mostly that of NH₃ and two alkanes, which it binds too weakly or not at all. In rev-vdW-DF2, 7 differences between them of over 0.2 eV (0.61 on average) were 25% off, and 100% had the right sign. So rev-vdW-DF2 missed our pass mark (0.2 eV and 25%, with differences under 50% off and 85% right in sign). Trends between faces are barely tested. No measured case had a halogen, a precursor or a large ligand, or was on Mo or a compound.", "A random 75 early fragments were searched again, about three times as hard and from another seed. In rev-vdW-DF2 that found a state over 0.1 eV lower (3% of a mean formation energy) in 6 of them, by at most 0.8 eV. The larger ones among them had had about 50 to 65 starts on PET-MAD, where later ones have 112."], "first_starts_that_became_something_else_on_PET-MAD": {"Cl* + Si*": 8}, "formation_energy_eV": {"reaction": "SiH4(g) + HCl(g) → SiCl* + 2.5 H2(g)", "rev-vdW-DF2": -2.87, "r²SCAN+rVV10": -3.07, "optB88-vdW": -2.8, "RPBE": -2.3, "range": "0.77 eV, 28% of their mean size (0.27 eV without RPBE)", "signs": "agree"}, "in_rev-vdW-DF2": {"bonded": "Si to 3 Rh", "bonds_to_the_slab_Å": {"Si1–Rh(s)": [2.29, 2.3, 2.3]}, "own_bonds_Å": {"Si1–Cl2": 2.05}, "bader_charge_e": 0.78, "bader_charges_e": {"Si1": 1.5, "Cl2": -0.71}, "work_function_eV": {"clean": 5.43, "with_it": 5.44}, "d_band_centre_of_the_bonded_atoms_when_clean_eV": -1.77, "largest_move_of_a_slab_atom_Å": 0.11, "wavenumbers_cm-1": "57 57 221 221 224 601", "poses_and_their_eV_above_it_on_the_structures_mesh": [["Si to 3 Rh", 0.0], ["Si to 3 Rh", 0.1]], "structure_Å": "Si1 0.00 0.00 1.67; Cl2 0.01 0.00 3.72; Rh(s) 1.42 -0.82 0.06; Rh(s) -0.01 1.64 0.06; Rh(s) -1.42 -0.81 0.06"}, "run_times": ["a search for a fragment's poses with the learned potential PET-MAD (66 atoms): 94 s on 16 vCPUs (AMD EPYC).", "relaxations with a learned potential, and not DFT (66 atoms): 6 s on one shared H100.", "rev-vdW-DF2 relaxation of a slab, 3 runs (64 to 66 atoms): 27 to 169 s each on 16 vCPUs (AMD EPYC, Intel Xeon).", "rev-vdW-DF2 single point on a slab, with a search for lower electronic states, 3 runs (64 to 66 atoms): 21 to 859 s each on 16 vCPUs (AMD EPYC, Intel Xeon).", "r²SCAN+rVV10 single point on a slab, with a search for lower electronic states, 2 runs (64 to 66 atoms): 103 to 120 s each on 16 vCPUs (AMD EPYC).", "optB88-vdW single point on a slab, with a search for lower electronic states, 2 runs (64 to 66 atoms): 43 to 44 s each on 16 vCPUs (AMD EPYC).", "RPBE single point on a slab, with a search for lower electronic states, 2 runs (64 to 66 atoms): 26 s each on 16 vCPUs (AMD EPYC).", "rev-vdW-DF2 force constants of an adsorbate by finite differences in the DFT code (66 atoms): 394 s on 16 vCPUs (Intel Xeon)."]}